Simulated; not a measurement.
{"formula": "Na3PSe4", "space_group": "I-43m", "property": "large polarons", "method": {"name": "r²SCAN, by Fröhlich's model and Feynman's solution of it, from the band masses, the Born charges and the vibrations at Γ", "program": "dft", "known_error": "In our tests on six simple semiconductors and halides, the electrons' coupling lay within 20% of the value that follows from measurements in five (listed by Devreese, arXiv:cond-mat/0004497) and was half of it in CuCl (whose measured phonon we took from memory), and holes, edges of d or f bands and compounds of Pb, Bi or Po weren't tested."}, "notes": ["Spin–orbit coupling is left out. Where an edge is made of the levels of Se, other than s levels, it can change that carrier's mass severalfold, and the other values change with the mass.", "Masses are in electron masses, at the polar phonons' energy from each band edge, and α is the Fröhlich coupling. The model leaves out short-range forces, which can trap a carrier whatever its α.", "The remaining notes are on the crystal's structure and ground state.", "The gap in r²SCAN is typically 20 to 30% too narrow, by our tests."], "caution": "Some of these results are doubtful; see the notes after them.", "structure": {"cell": {"a": 7.306}, "sites": [["Na", "6b", 0, 0.5, 0.5], ["P", "2a", 0, 0, 0], ["Se", "8c", 0.1758, 0.1758, 0.1758]], "relaxed_in": "r²SCAN", "starting_structure": "a calculated one from the Materials Project"}, "values": {"electron_frohlich_coupling": 2.49, "electron_polaron_binding_meV": 50, "electron_polaron_mass_m_e": 0.88, "hole_frohlich_coupling": 3.29, "hole_polaron_binding_meV": 67, "hole_polaron_mass_m_e": 2.3, "mean_longitudinal_polar_phonon_meV": 19}, "ground_state": {"method": "r²SCAN", "program": "dft", "energy_above_hull_meV_per_atom": 0, "magnetic_order": "none"}, "notes_on_the_results": {"notes": ["ε∞ is 4.71 and ε₀ is 11.3, and 1/ε∞ − 1/ε₀, as a mean over directions, is 0.124. The longitudinal polar modes that screen most lie between 12 and 53 meV. One mean stands for them only roughly.", "Electrons, at H: the conductivity mass is 0.53, and α uses ⟨√m⟩² = 0.53. Summed over the polar modes, α is 2.49, and with a mean phonon of 19 meV the length √(ħ/2mω) is 19.2 Å. The polaron is bound by 50.2 meV, and its mass is 0.88.", "Holes, at H: the conductivity mass is 1.1, and α uses ⟨√m⟩² = 0.93, over 3 bands. Summed over the polar modes, α is 3.29, and with a mean phonon of 19 meV the length √(ħ/2mω) is 14.5 Å. The polaron is bound by 67.0 meV, and its mass is 2.3. The bands' mixing, which is left out, would make the polaron heavier. By direction and band, the masses run from about 0.60 to 1.9 or more, so one mass stands for them only roughly."]}, "run_times": {"this_property": ["r²SCAN DFPT Γ-point phonons, permittivity and Born charges with their ground state (8 atoms, 5×5×5 k-mesh, further k-points of its own for the field's response): 23 s on 16 vCPUs (AMD EPYC).", "r²SCAN single point with band energies (8 atoms, 4×4×4 k-mesh, bands at 49 k-points): 12 s on 4 vCPUs (AMD EPYC).", "Together these used 6.9 vCPU-minutes."]}}